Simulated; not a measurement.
{"formula": "Bi2Ga4O9", "space_group": "Pbam", "property": "relaxed structure and ground state", "method": {"name": "HSEsol", "program": "dft", "in_general": "The crystal is relaxed with density functional theory in a plane-wave PAW code, using HSEsol, a hybrid of PBEsol with a quarter of exact exchange at short range, with spin. DFT starts from a learned potential's guess (PET-MAD or PET-OMat) where that lies near the starting structure, and from the starting structure too where the guess goes far. A few collinear magnetic orders are tried wherever a moment survives, and the relaxation keeps the starting symmetry unless such an order lowers it. All this is at 0 K, for perfectly ordered crystals, without zero-point energy, spin–orbit coupling, a Hubbard U or long-range dispersion forces. Here r²SCAN relaxes each crystal first and searches its magnetic orders. HSEsol then relaxes it again on a coarser k-mesh, and its energy is corrected to the usual mesh by the change that r²SCAN shows between the two. In HSE06, where we tested it, that leaves an error of about 2 meV per atom in an insulator, and up to 20 in a metal. Where both functionals give a crystal no moments and a gap of over 0.15 eV, and r²SCAN shows that the coarser mesh displaces its structure, that is corrected in the same way.", "caveats": ["Spin–orbit coupling, which is left out, may narrow this gap. In our tests on 266 insulators with bismuth, pooled over methods from PBE and r²SCAN to hybrids and G₀W₀, it took 0.45 eV off the gap in the median, and up to 1.7.", "HSEsol keeps HSE06's screening length, which HSE06's authors chose partly by its agreement with 13 solids' measured band gaps, and this crystal may have been among them."]}, "values": {"volume_Å3_per_atom": 12.71, "density_g_per_cm3": 7.33, "formation_energy_eV_per_atom": -1.777, "band_gap_eV": 4.21, "least_direct_gap_eV": 4.25, "magnetic_order": "none"}, "structure": {"cell": {"a": 7.89, "b": 8.241, "c": 5.863}, "sites": [["Bi", "4g", 0.1749, 0.3295, 0], ["Ga", "4e", 0, 0, 0.258], ["Ga", "4h", 0.149, 0.6638, 0.5], ["O", "2d", 0, 0.5, 0.5], ["O", "4g", 0.1477, 0.0687, 0], ["O", "4h", 0.1318, 0.0931, 0.5], ["O", "8i", 0.1307, 0.7933, 0.2427]], "relaxed_in": "HSEsol", "starting_structure": "a measured one from the Crystallography Open Database", "before_relaxation": {"space_group": "Pbam", "cell": {"a": 7.93, "b": 8.305, "c": 5.898}, "sites": [["Bi", "4g", 0.1744, 0.3284, 0], ["Ga", "4e", 0, 0, 0.2588], ["Ga", "4h", 0.1482, 0.6622, 0.5], ["O", "2d", 0, 0.5, 0.5], ["O", "4g", 0.1471, 0.0722, 0], ["O", "4h", 0.1341, 0.0935, 0.5], ["O", "8i", 0.1305, 0.7922, 0.2432]]}}, "measured": ["Measured at 300 K: a = 7.930 Å, b = 8.305 Å and c = 5.898 Å (Liu et al., Inorganic Chemistry, 2015; COD 4342602). The relaxed volume is 1.9% smaller. In the measured cell, the relaxed fractional coordinates put every atom within 0.03 Å of its measured place."], "notes_on_the_results": {"notes": ["Relaxed Bi₂Ga₄O₉: space group Pbam, 30 atoms in the primitive cell, 12.71 Å³ per atom, 7.33 g/cm³", "Neighbours: Bi has 6 O (4 at 2.11 to 2.42 and 2 at 2.98 Å) [4 more O at 3.53 to 3.54 Å]. Ga1 has 6 O (2 at 1.92 and 4 at 1.99 Å) [GaO₆ octahedron, angles 81 to 98°]. Ga2 has 4 O (1 at 1.79, 1 at 1.83 and 2 at 1.85 Å) [GaO₄ tetrahedron, angles 105 to 113°]. O1 has 2 Ga at 1.79 Å (180° apart). O2 has 2 Ga at 1.99 Å and 2 Bi at 2.16 and 2.42 Å. O3 has 3 Ga (1 at 1.83 and 2 at 1.92 Å). O4 has 2 Ga at 1.85 and 1.99 Å and 2 Bi at 2.11 and 2.98 Å. The shortest Ga–Ga distance is 2.84 Å, Bi–Ga 3.29 Å and Bi–Bi 3.94 Å.", "Formation energy: −1.777 eV per atom, from rhombohedral Bi (space group R-3m), α-Ga (space group Cmce) and O₂ molecules.", "Magnetism: no moments.", "r²SCAN had relaxed the crystal to 13.03 Å³ per atom.", "Band gap (HSEsol): 4.21 eV, indirect, from a point near k = (0, 0.22, 0) to the zone-boundary point k = (0, 0, 0.5). The least direct gap is 4.25 eV, at the zone-boundary point k = (0, 0, 0.5). Spin–orbit coupling, which is left out, may narrow this gap. In our tests on 266 insulators with bismuth, pooled over methods from PBE and r²SCAN to hybrids and G₀W₀, it took 0.45 eV off the gap in the median, and up to 1.7. On this structure r²SCAN's gap is 3.50 eV, and its least direct gap is 3.53 eV. Here k is in the reciprocal axes of the conventional cell."]}, "run_times": {"this_calculation": ["r²SCAN single point, 3 runs (30 atoms): from 7 s (12 k-points) to 23 s (24 k-points, spin-polarised) on 4 vCPUs, summing to 49 s.", "r²SCAN single point (30 atoms, 120 k-points): 23 s on 16 vCPUs (Intel Xeon).", "r²SCAN relaxation (30 atoms, 24 k-points, 5 steps): 17 s on 4 vCPUs (AMD EPYC 9R45).", "HSEsol relaxation (30 atoms, 12 k-points, 5 steps): 3.8 min on 16 vCPUs (AMD EPYC).", "r²SCAN single point with band energies, 2 runs (30 atoms, 24 k-points): 6 s (bands at 18 k-points) and 10 s (bands at 56 k-points) on 16 vCPUs (AMD EPYC).", "r²SCAN single point with band energies (30 atoms, 24 k-points, bands at 7 k-points): 13 s on 4 vCPUs (AMD EPYC).", "HSEsol single point with band energies (30 atoms, 16 k-points, bands at 3 k-points): 2.1 min on 16 vCPUs (Intel Xeon).", "Together these used 1.8 vCPU-hours."]}}